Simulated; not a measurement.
{"formula": "Ba2ScTaO6", "space_group": "Fm-3m", "property": "point defect", "of": {"defect": "Ba on Sc's site"}, "method": {"name": "r²SCAN supercell at one k-point, searched from several starting structures in PBEsol, relaxed in VASP, given its energies by single points in our DFT code, corrected for its size, and set against HSE06's band edges", "program": "VASP 6.6.1 for the supercells' structures, with our DFT code for their energies, our DFT code for the band edges and the permittivity, and pydefect 0.10.1 for the correction", "known_error": "This sort of defect wasn't checked systematically, but donors' levels deeper than 0.1 eV were 0.4 eV from measured ones on average, and anion vacancies' 0.6 eV; formation energies were 0.5 eV off for Schottky and Frenkel pairs, nearly all in halides, and a like calculation of neutral oxygen vacancies was 0.8 eV off. All those tests but the oxygen vacancies' had VASP's energies for the supercells, and not our DFT code's. The cells weren't relaxed again in our DFT code, which would usually change the energies only slightly."}, "notes": ["Charges from +1 to −1 were calculated, in a supercell of 60 atoms whose images lie 10.1 Å apart. There, at one mean-value k-point, away from Γ, VASP relaxed ten defect structures with PBEsol, and then, with r²SCAN, the best at each charge that the defect held. A relaxation stops, often at its first step in the second functional, once it is predicted to gain under 4 meV more in the first or 8 meV in the second, and that gain is counted. One that runs out of steps may have up to 50 meV left. The size correction (after Kumagai and Oba) uses a static permittivity of 38.", "O₂ is taken as no richer than at 1000 K and 1 bar, and all else is at 0 K.", "This Ba has no valence electron left to give once the defect's charge is −1, so at +1 the further holes are on the host's atoms. Only the nearest neighbours are listed, so longer bonds may be left out. In such a compound of Ta, HSE06's gap may be too wide as well as too narrow, and the levels' depths err with it. The edges' error also passes into the formation energies of charged states, and of those with a shallow or localised carrier.", "The remaining notes are on the crystal's structure and ground state.", "In a wide-gap oxide of Ti, V, Nb, Ta, Mo or W, the gap in r²SCAN is typically 0 to 15% below the measured edge of absorption, by our tests."], "structure": {"cell": {"a": 8.237}, "sites": [["Ba", "8c", 0.25, 0.25, 0.25], ["Sc", "4a", 0, 0, 0], ["Ta", "4b", 0.5, 0.5, 0.5], ["O", "24e", 0.2574, 0, 0]], "relaxed_in": "r²SCAN", "starting_structure": "a calculated one from the Materials Project"}, "values": {"host_band_gap_eV": 4.66, "stable_charges": [1, -1], "further_charges_may_be_stable": true, "transition_levels": [{"charges": "+1/-1", "above_valence_band_eV": null, "below_conduction_band_eV": null}], "formation_energy_with_fermi_level_at_valence_band_top_eV": {"+1": null, "-1": 4.69}, "formation_energy_with_fermi_level_in_mid_gap_eV": 2.36, "growth_for_these_energies": {"favours_the_defect": "most", "chemical_potentials_from_elements_at_0_K_eV": {"Ba": -4.42, "Sc": -9.12}, "in_equilibrium_with": ["O₂ gas at 1000 K and 1 bar", "solid BaO from the Materials Project", "solid Ba₄Ta₂O₉ from the Materials Project"]}, "opposite_growth": {"chemical_potentials_from_elements_at_0_K_eV": {"Ba": -2.56, "Sc": -2.9}, "in_equilibrium_with": ["elemental Ta", "solid Sc₂O₃ from the Materials Project", "solid BaTa₂O₆ (structure by analogy)"], "adds_to_formation_energy_eV": 4.36}}, "ground_state": {"method": "r²SCAN", "program": "our DFT code", "energy_above_hull_meV_per_atom": 0, "magnetic_order": "none"}, "notes_on_the_results": {"notes": ["Aligned by the mean electrostatic potential, HSE06's valence-band top lies 0.72 eV below r²SCAN's, and its conduction-band bottom 0.35 eV above r²SCAN's, whose gap is 3.59 eV with the supercell's settings. These values leave out spin–orbit coupling, which narrows the ground state's gap by 0.07 eV. Unless it is said below, a deep level stays put while those edges move, so its depth changes by that edge's shift.", "The formation energies and levels are from single points in our DFT code with r²SCAN, at the same k-point, on the structures that VASP relaxed: the perfect cell's and the defect's at charges of +1, 0 and −1, and also as the trapped hole distorts it. The elements' energies are our DFT code's too, as the chemical potentials are. The structures, the spins, the orbitals that decide which states count and the relaxation that follows a capture are VASP's. So are r²SCAN's own gap and band edges above.", "At a charge of −1, it has 6 O at 2.35 to 2.46 Å, where Sc had 6 O at 2.12 Å. At a charge of +1, it has 6 O at 2.40 to 2.85 Å, where Sc had 6 O at 2.12 Å, and lies 0.7 Å off the site, and one O atom has moved 1.6 Å away from the defect's site, and two O have formed a bond of 1.49 Å.", "The following capture's numbers are only for information, and aren't settled, since one of its two states is never stable. At a charge of 0 the defect can capture an electron from the conduction-band bottom, which frees 3.44 eV. The atoms then move, and give 1.59 eV to phonons, so the emission peaks at 1.85 eV. Of that relaxation, 0.35 eV is the correction for the cell's size, mostly for the ions' polarisation beyond it. The motion and its forces are only those within the cell. By the forces that set off that motion, the phonons' mean energy is 57 meV, and so the Huang–Rhys factor is 28. That makes the band 0.71 eV wide at half its height in the cold, and 0.79 eV at 300 K. The two states' parabolas cross 0.54 eV up, which is the classical barrier to capture without light. Any error in HSE06's gap passes into these energies. This capture is at the level (0/−1), 1.22 eV above the valence-band top and 3.44 eV below the conduction-band bottom. That isn't among the levels above, since the state at a charge of 0 misses being stable by 0.07 eV where it comes nearest. In that state the hole traps itself. It is shared by two O, which close from 2.70 to 2.14 Å and hold 51% and 31% of its orbital.", "With the Fermi level at the valence-band top, the formation energy is 3.46 eV at a charge of 0. By these runs that charge is never stable.", "With two or more holes, this defect may have a lower structure than the search found, since two O atoms can then bond, and not every pair was tried. So the values that this is likeliest to change aren't given, and the others are for the structures that were found."]}, "run_times": {"this_property": ["Our DFT code, HSE06 single point (10 atoms, 4×4×4 k-mesh): 11 s on 16 vCPUs (AMD EPYC).", "Our DFT code, r²SCAN single point with band energies (10 atoms, 5×5×5 k-mesh, bands at 4 k-points): 7 s on 4 vCPUs (AMD EPYC).", "Our DFT code, r²SCAN DFPT Γ-point phonons, permittivity and Born charges with their ground state (10 atoms, 4×4×4 k-mesh, further k-points of its own for the field's response): 33 s on 4 vCPUs (AMD EPYC).", "pydefect, finite-size charge corrections, 16 runs: 2 to 4 s each on 4 vCPUs, summing to 41 s.", "Our DFT code, r²SCAN single point, 5 runs (60 atoms, 1 k-point): from 6 s to 37 s (spin-polarised) on 4 vCPUs (Intel Xeon), summing to 98 s.", "Our DFT code, r²SCAN single point with band energies (10 atoms, 5×5×5 k-mesh, bands at 16 k-points): 7 s on 4 vCPUs (Intel Xeon).", "Its runs, timed or not, include those on the perfect crystal, and any on an element, but not those behind its hull of competing phases."]}}